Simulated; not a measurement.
{"formula": "ZnInAl", "space_group": "P2_1/m", "property": "plasma frequency and Fermi velocity", "method": {"name": "r²SCAN", "program": "The DFT code and BoltzTraP2 26.3.1", "known_error": "In our tests on 28 metals, its plasma frequencies missed the measured ones by 13% in the median and were mostly too high, most of all in the magnets Fe and FeSn, at 1.7 and 2.6 times the measured."}, "notes": ["BoltzTraP2 interpolated the bands from 1224 irreducible k-points. The sums over the Fermi surface are at 300 K, without spin–orbit coupling. The plasma frequency is Drude's, unscreened. All electrons are taken to have one mean free path λ, which isn't calculated. Correlations that make electrons heavier are left out."], "structure": {"cell": {"a": 5.059, "b": 3.99, "c": 6.091, "beta": 102.71}, "sites": [["Zn", "2e", 0.0968, 0.25, 0.3882], ["In", "2e", 0.7389, 0.25, 0.9425], ["Al", "2e", 0.5985, 0.25, 0.3871]], "relaxed_in": "r²SCAN", "starting_structure": "a calculated one from the Alexandria database"}, "values": {"plasma_frequency_eV": 7.23, "rms_fermi_velocity_1e5_m_per_s": 11.3, "resistivity_times_mean_free_path_1e-16_ohm_m2": 11.3, "lowest_plasma_frequency_eV": 6.01, "highest_plasma_frequency_eV": 8.09, "resistivity_times_mean_free_path_along_best_axis_1e-16_ohm_m2": 9.31, "resistivity_times_mean_free_path_along_worst_axis_1e-16_ohm_m2": 14.9}, "ground_state": {"method": "r²SCAN", "program": "dft", "energy_above_hull_meV_per_atom": 73, "magnetic_order": "none"}, "notes_on_the_results": {"notes": ["The plasma frequency is 8.09 eV along b, 7.44 at 9° from c and 6.01 at 9° from the normal to the bc plane, with a root mean square of 7.23. On their own k-mesh, these sums have 0.31 states per eV and atom at the Fermi level.", "The resistivity times λ is 9.31 × 10⁻¹⁶ Ω m² along b, 11.0 at 13° from c and 14.9 at 13° from the normal to the bc plane, with a harmonic mean of 11.3."]}, "run_times": {"this_property": ["r²SCAN single point with band energies (6 atoms, 360 k-points, bands at 176 k-points): 13 s on 4 vCPUs (AMD EPYC).", "r²SCAN single point with band energies, 4 runs (6 atoms, 360 k-points): from 6 s (bands at 468 k-points) to 11 s (bands at 1,224 k-points) on 16 vCPUs, summing to 34 s.", "BoltzTraP2, band interpolation and Boltzmann transport, 3 runs (6 atoms, 5 bands): from 13 s (176 irreducible k-points) to 14 s (1,224 irreducible k-points) on 4 vCPUs (Intel Xeon), summing to 40 s.", "Together these used 13 vCPU-minutes."]}}